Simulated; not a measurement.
{"formula": "SrTiO3", "space_group": "Imma", "property": "Raman spectrum", "method": {"name": "harmonic modes at Γ, from force constants, Born charges and Raman tensors by perturbation theory in r²SCAN, with Placzek's formula for a powder's areas at 532 nm and 300 K, off resonance", "program": "The DFT code, with our own scripts for the modes, their symmetries and their areas", "known_error": "In our tests on 40 insulators, half of 110 measured Raman lines were met within 1.4%, and nine in ten within 7%; none of those crystals had an imaginary mode at Γ."}, "notes": ["Strongest means of largest area. Widths aren't calculated, and a narrow line may stand taller.", "Only a few kinds of bond are examined in naming a mode's motion, so it may also stretch others.", "The remaining notes are on the crystal's structure and ground state.", "The gap in r²SCAN is typically 20 to 30% too narrow, by our tests."], "caution": "Some of these results are doubtful; see the notes after them.", "values": {"lines_allowed_by_symmetry": 12, "strongest_line_cm-1": null, "strongest_line_percent_of_area": null, "strongest_line_efficiency_1e-9_per_cm_per_sr": null, "total_efficiency_1e-9_per_cm_per_sr": null, "lines": [{"frequency_cm-1": 20, "symmetry": "B2g", "area_percent_of_strongest": null, "kinetic_energy_and_motion": "O 100%"}, {"frequency_cm-1": 23, "symmetry": "B1g", "area_percent_of_strongest": null, "kinetic_energy_and_motion": "O 100%"}, {"frequency_cm-1": 84, "symmetry": "Ag", "area_percent_of_strongest": null, "kinetic_energy_and_motion": "O 99%"}, {"frequency_cm-1": 138, "symmetry": "B2g", "area_percent_of_strongest": null, "kinetic_energy_and_motion": "Sr 99%"}, {"frequency_cm-1": 139, "symmetry": "B3g", "area_percent_of_strongest": null, "kinetic_energy_and_motion": "Sr 100%"}, {"frequency_cm-1": 143, "symmetry": "Ag", "area_percent_of_strongest": null, "kinetic_energy_and_motion": "Sr 99%"}, {"frequency_cm-1": 443, "symmetry": "B2g", "area_percent_of_strongest": null, "kinetic_energy_and_motion": "O 100%"}, {"frequency_cm-1": 445, "symmetry": "B3g", "area_percent_of_strongest": null, "kinetic_energy_and_motion": "O 100%"}, {"frequency_cm-1": 447, "symmetry": "Ag", "area_percent_of_strongest": null, "kinetic_energy_and_motion": "O 100%"}, {"frequency_cm-1": 471, "symmetry": "B1g", "area_percent_of_strongest": null, "kinetic_energy_and_motion": "O 100%; stretches Ti–O"}, {"frequency_cm-1": 473, "symmetry": "B3g", "area_percent_of_strongest": null, "kinetic_energy_and_motion": "O 100%; stretches Ti–O"}, {"frequency_cm-1": 835, "symmetry": "B3g", "area_percent_of_strongest": null, "kinetic_energy_and_motion": "O 100%; stretches Ti–O"}], "optical_modes_by_where_symmetry_allows_them": {"Raman": "3Ag + 2B1g + 3B2g + 4B3g", "infrared": "5B1u + 4B2u + 4B3u", "neither Raman nor infrared": "2Au"}, "mean_electronic_permittivity": 5.65}, "measured": ["The measured highest infrared-active phonon that isn't an LO mode is 546 cm⁻¹, at room temperature, by infrared reflectivity, on a bulk crystal, for the crystal whose published structure has space group Pm-3m (Xu et al., Nature Communications, 2024).", "A measured frequency includes anharmonicity, which a harmonic one leaves out, and a mode that the measurement doesn't see can lie higher.", "Measured on SrTiO3 (cubic perovskite, Pm-3m): electronic permittivity 5.1 (single crystal, ellipsometry).", "Measured on SrTiO3 (Pm-3m): electronic permittivity 6.1 (refractive index squared).", "Measured on SrTiO3 (Pm-3m): electronic permittivity 6.2 (square of refractive index)."], "structure": {"cell": {"a": 5.522, "b": 7.805, "c": 5.53}, "sites": [["Sr", "4e", 0, 0.25, 0.5003], ["Ti", "4a", 0, 0, 0], ["O", "4e", 0, 0.25, 0.0228], ["O", "8g", 0.25, 0.5115, 0.25]], "relaxed_in": "r²SCAN", "starting_structure": "a calculated one from the Open Quantum Materials Database"}, "ground_state": {"method": "r²SCAN", "program": "dft", "energy_above_hull_meV_per_atom": 0, "magnetic_order": "none"}, "notes_on_the_results": {"notes": ["Its lines under 50 cm⁻¹ aren't counted among the strongest, in the shares or in the efficiencies. They lie close to the laser's own line, and their areas go nearly as the inverse square of an unsure frequency. As calculated, and in percent of the strongest line above 50 cm⁻¹, those areas are 898 at 20 and 91 at 23 cm⁻¹.", "By the unsettled areas, the line of largest area above 50 cm⁻¹, at 84 cm⁻¹ and of symmetry Ag, has an efficiency of 35.6 × 10⁻⁹ per cm and steradian, and 45% of the area of all the lines above 50 cm⁻¹. Together, they have 79.6 × 10⁻⁹ per cm and steradian.", "No strongest line or area counts as a value, since the structure is unstable as calculated.", "In the vibration at 84 cm⁻¹, with the largest move of an atom taken as 0.1 Å, the first-order changes of length include −0.09 to +0.09 Å for Sr–O (2.64 to 2.89 Å long, and changing most at 2.64).", "For the three strongest lines above 50 cm⁻¹ by the unsettled areas, the sites with at least 15% of the kinetic energy are: O2 (51%) and O1 (48%) in the Ag line at 84 cm⁻¹; Sr (99%) in the Ag line at 143 cm⁻¹; O1 (67%) and O2 (33%) in the B3g line at 473 cm⁻¹. An element's sites are numbered in the structure's order.", "With a least direct gap of only 2.31 eV in r²SCAN, the Raman strengths are rough, and in our test a gap of 1.2 eV gave ZnO the wrong strongest line. They grow fast as a gap narrows, so any error in the gap shows in them, and a laser of 2.33 eV that is near the real gap, or above it, gives other strengths, by resonance.", "An imaginary frequency means that in r²SCAN the crystal would distort along that vibration. Moving the atoms along the vibration at 91i cm⁻¹ would lower the space group to Ima2.", "An imaginary mode, B3u at 91i cm⁻¹, isn't Raman-active, and so isn't among the lines.", "Its harmonic spectrum, by frozen waves, has a mode of 89i cm⁻¹ at Γ, so the crystal may distort at 0 K, and all of this is for the undistorted structure.", "The remaining notes are on the crystal's structure and ground state.", "The crystal's relaxation began in space group Pnma with 20 atoms in the primitive cell, and ended within 0.03 Å of the higher symmetry of space group Imma."]}, "run_times": {"this_property": ["r²SCAN DFPT Γ-point phonons, permittivity and Born charges with their ground state (10 atoms, 5×5×5 k-mesh, further k-points of its own for the field's response): 18 s on 16 vCPUs (AMD EPYC).", "r²SCAN DFPT Raman tensors and χ⁽²⁾ with their ground state (10 atoms, 4×4×4 k-mesh, 5×5×5 k-mesh for the density and further k-points of its own for the field's response): 40 s on 16 vCPUs (AMD EPYC).", "Together these used 15 vCPU-minutes."]}}